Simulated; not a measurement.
{"formula": "Li2Tl2NpSe4", "space_group": "C2/m", "property": "magnetic ordering temperature, exchange couplings and magnons", "method": {"name": "r²SCAN+rVV10 fit to collinear orders' energies, with a classical Monte Carlo", "program": "The DFT code and UppASD 6.0.2", "known_error": "Our tests had too few crystals with such spins to give its error."}, "notes": ["The couplings are from the energies of collinear orders, with the relaxed crystal held. 14 runs were made, in cells of up to 36 atoms. The k-meshes have 12 to 36 points.", "The Curie–Weiss temperature is much rougher than an ordering temperature, and can have the wrong sign where couplings compete.", "With the same couplings, quantum spins S would have mean-field and Curie–Weiss temperatures (S + 1)/S times as large as these classical ones.", "The remaining notes are on the crystal's structure and ground state.", "A partly filled 5f shell has several states in r²SCAN, and a calculation can end in one that is up to 0.1 eV per atom above the lowest, with another gap and another ranking of the magnetic orders.", "The ground state's moments on neptunium are the spins alone, without the orbital moments that spin–orbit coupling brings. The real moments on neptunium, and their order, may be quite different, or they may vanish.", "r²SCAN puts the filled 5f levels of neptunium too high and the empty ones too low, so the real gap may be much wider than r²SCAN's.", "The ground state's two gaps alone don't show whether spin–orbit coupling has inverted the bands.", "With spin–orbit coupling a gap in r²SCAN+rVV10 is usually too narrow, unless the bands are inverted, so it needn't be nearer the real one than the gap without.", "r²SCAN+rVV10 can choose the wrong magnetic order, or give one to a crystal that really has none."], "caution": "Some of these results are doubtful; see the notes after them.", "values": {"neel_temperature_K": null}, "structure": {"cell": {"a": 15.271, "b": 4.216, "c": 7.638, "beta": 110.96}, "sites": [["Li", "4i", 0.3165, 0, 0.0108], ["Tl", "4i", 0.139, 0, 0.5603], ["Np", "2a", 0, 0, 0], ["Se", "4i", 0.1978, 0, 0.181], ["Se", "4i", 0.4843, 0, 0.2369]], "relaxed_in": "r²SCAN+rVV10", "starting_structure": "a calculated one from the Alexandria database"}, "ground_state": {"method": "r²SCAN+rVV10", "program": "dft", "energy_above_hull_meV_per_atom": 20, "magnetic_order": "antiferromagnetic"}, "notes_on_the_results": {"notes": ["The fit is too poor for any of the figures below to be given as a value. Such a misfit comes from couplings of more than two spins, from orbitals that are filled differently in different orders, or from longer couplings than could be fitted.", "They are fitted to E = −Σ J e·e over pairs of unit vectors, so a positive J favours parallel spins. There are 4 couplings, out to 8.4 Å, which take in those of longer bonds. Of the couplings, 3 are too small to tell from none, and taken as none. The fit misses the energies by 36 meV per spin, where those energies span 140 meV per spin. The spins are Np 3.0 μB, by the orders' net moments. Spin–orbit coupling is left out, and the functional describes the f moments of Np badly, so what follows may be far from the truth.", "The chief couplings in meV, each with the first atom's number of such neighbours and how their spins lie: Np–Np −17.3 (2 at 7.64 Å, opposed).", "All of one atom's couplings add up to: Np +34.5 meV. In such a sum each counts as positive where it favours this order. In the model, parallel spins lie 35 meV per spin above this order, with the structure held.", "In the model this order is stable against every small turn, so no spiral, canting or other order lies lower.", "In a classical Monte Carlo (UppASD) it orders at 4.4 K, against 133 K in mean field. Its couplings of over a twentieth of the strongest join the spins only into chains. The Monte Carlo's figure then rests on what little holds the order together, and on the shape of the sample that was simulated, so it isn't given as a value. Whether and where the real crystal orders would also depend on quantum fluctuations and on the anisotropy, which is left out. The Curie–Weiss temperature is −133 K for these classical spins.", "Magnons, by UppASD's linear spin-wave theory without anisotropy: their band is 23 meV wide, and long waves travel at 27 km/s in the fastest direction. The long waves' speed in the slowest direction couldn't be settled."]}, "run_times": {"this_property": ["r²SCAN+rVV10 single point, 14 runs (spin-polarised): from 1.9 min (18 atoms, 24 k-points) to 17 min (36 atoms, 12 k-points) on 16 vCPUs, summing to 1.7 h.", "UppASD, classical Heisenberg Monte Carlo temperature scan with the model's ground state and spin waves (2 spins and 2 couplings per cell, supercells of some thousands of spins): 22 s on 16 vCPUs (AMD EPYC).", "Together these used 28 vCPU-hours."]}}